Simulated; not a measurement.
{"formula": "PrCo2B2", "space_group": "I4/mmm", "property": "electron–phonon coupling and superconductivity", "method": {"name": "Harmonic phonons and their coupling to the electrons by linear response in r²SCAN, without spin–orbit coupling, and then the isotropic Eliashberg equations, with an assumed μ* of 0.13, the conventional value (arXiv:cond-mat/9604124), which we take at the phonons' root mean square energy", "program": "our DFT code", "known_error": "In our tests on 39 superconductors it gave 0.3 to 5.5 times the measured transition temperature, and typically 1.3 times, on 20 its λ was typically 1.5 times the value inferred from experiment, and a few metals that hardly superconduct, or don't, got transitions of up to 12 K, but no crystal in those tests has 4f moments."}, "notes": ["The mesh of phonons stands for a supercell 14 Å wide. The electrons' smearing of 0.4 eV, with which the phonons were calculated, can hide a weak charge-density wave. For the sums over the Fermi surface, the phonons and their coupling were interpolated onto a much denser mesh.", "The 4f moments of Pr, which would break the pairs and could remove any transition, are left out.", "A transition temperature of zero means that none was found down to 0.1 K.", "The remaining notes are on the crystal's structure and ground state.", "Pr is calculated as trivalent, with its 4f electrons held in the core, so their moment and levels are left out. Its PAW file is pslibrary's, regenerated with an added f projector that was set by agreement with VASP."], "caution": "The crystal's structure or ground state is in some doubt; see the notes after the results.", "structure": {"cell": {"a": 3.57, "c": 10.1}, "sites": [["Pr", "2a", 0, 0, 0], ["Co", "4d", 0, 0.5, 0.25], ["B", "4e", 0, 0, 0.3331]], "relaxed_in": "r²SCAN", "starting_structure": "a calculated one from the Materials Project"}, "values": {"electron_phonon_coupling_lambda": 0.31, "lambda_by_the_element_that_moves": {"Pr": 0.12, "Co": 0.09, "B": 0.09}, "three_lowest_branches_share_of_lambda_percent": 41, "most_strongly_coupled_share_of_the_zone_that_gives_half_of_lambda_percent": 43, "superconducting_temperature_without_4f_moments_K": 0.0, "superconducting_temperature_at_other_mu_star_without_4f_moments_K": {"0.10": 0.15, "0.16": 0}, "superconducting_temperature_anisotropic_without_4f_moments_K": 0.0, "sommerfeld_coefficient_with_phonon_enhancement_mJ_per_K2_per_mol_of_formula_units": 5.8, "states_of_both_spins_at_fermi_level_per_eV_per_atom": 0.38, "plasma_energy_eV": 4.1, "root_mean_square_fermi_speed_1e6_m_per_s": 0.47, "coupling_weighted_logarithmic_mean_phonon_energy_meV": 26, "coupling_weighted_root_mean_square_phonon_energy_meV": 39, "lambda_times_mean_square_phonon_energy_meV2": 470, "phonon_energy_below_which_half_of_lambda_lies_meV": 23, "highest_phonon_energy_meV": 80}, "ground_state": {"method": "r²SCAN", "program": "our DFT code", "energy_above_hull_meV_per_atom": 0, "magnetic_order_without_4f_moments": "none"}, "notes_on_the_results": {"notes": ["With an eighth of the points on the mesh for the Fermi surface, λ comes out within 1%. The full mesh's density of states is within 3% of the converged one. The phonons' own mesh wasn't refined. At q = (0.5, 0, 0.5) in the reciprocal axes of the cell that is given, where a distortion would double the primitive cell, the phonons are merely interpolated, so an instability there could be missed.", "The remaining notes are on the crystal's structure and ground state.", "Learned potentials relaxed some other structures of this formula and put them higher, and DFT didn't calculate them, so one may still be lower."]}, "run_times": {"this_property": ["Our DFT code, r²SCAN single point, 2 runs (5 atoms): 4 s (147 k-points) and 9 s (1,600 k-points) on 4 vCPUs (AMD EPYC).", "Our DFT code, r²SCAN relaxation (5 atoms, 576 k-points, 2 steps): 7 s on 4 vCPUs (AMD EPYC).", "Our DFT code, r²SCAN DFPT electron–phonon coupling with its ground state, Boltzmann resistivity and Eliashberg equations (5 atoms, 256 k-points, 32-point q-mesh, 6,912-point fine k- and q-mesh): 22 min on 16 vCPUs (AMD EPYC).", "Together these used 5.8 vCPU-hours."]}}